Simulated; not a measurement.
{"formula": "Ho(SeO3)Cl", "space_group": "Pnma", "property": "effective masses", "method": {"name": "r²SCAN without spin–orbit coupling or phonons, as the bare bands' conductivity masses, averaged over each edge's carriers at 300 K", "program": "Our DFT code and BoltzTraP2 26.3.1"}, "notes": ["A carrier's mass is the harmonic mean over directions.", "The distance to the next band is the least at one k-point, among the states within 0.1 eV of the edge.", "Real 4f levels, which are left out, can lie within the gap, and then take the place of a band edge.", "Coordinates of k are in the reciprocal axes of the conventional cell.", "The remaining notes are on the crystal's structure and ground state.", "Ho is calculated as trivalent, with its 4f electrons held in the core, so their moment and levels are left out. Its PAW file is pslibrary's, regenerated with an added f projector that was set by agreement with VASP.", "The gap in r²SCAN is usually too narrow, but the 4f levels that are left out, above all Pr's and Tb's, can really lie inside a wide gap, and make the real one narrower still."], "caution": "Some of these results are doubtful; see the notes after them.", "values": {"electron_mass_mₑ": 3.8, "electron_masses_by_direction_mₑ": {"along b": 1.7, "along a": 9.8, "along c": 10}, "electron_density_of_states_mass_mₑ": 12, "effective_density_of_conduction_states_at_300_K_per_cm3": 1e+21, "conduction_bottom_at": "near k = (0, 0.27, 0.25)", "distance_to_the_next_conduction_band_eV": 0.0, "hole_mass_mₑ": 3.9, "hole_masses_by_direction_mₑ": {"along a": 2.6, "along c": 3.9, "along b": 8.2}, "hole_density_of_states_mass_mₑ": 7.1, "effective_density_of_valence_states_at_300_K_per_cm3": 4.8e+20, "valence_top_at": "zone-boundary point k = (0.5, 0, 0)", "distance_to_the_next_valence_band_eV": 0.0}, "structure": {"cell": {"a": 7.267, "b": 6.902, "c": 8.751}, "sites": [["Ho", "4c", 0.1023, 0.25, 0.0386], ["Se", "4c", 0.211, 0.25, 0.6327], ["Cl", "4c", 0.4344, 0.25, 0.1851], ["O", "4c", 0.2502, 0.25, 0.821], ["O", "8d", 0.1402, 0.5725, 0.0692]], "relaxed_in": "r²SCAN", "starting_structure": "a measured one from the Crystallography Open Database"}, "ground_state": {"method": "r²SCAN", "program": "our DFT code", "energy_above_hull_meV_per_atom": 0, "magnetic_order_without_4f_moments": "none"}, "notes_on_the_results": {"notes": ["Two bands meet at the valence top."], "on_the_method": {"known_error": "We have no test on bands as narrow as its electrons' and holes', whose masses depend strongly on the functional, and whose real carriers often hop as small polarons."}}, "run_times": {"this_property": ["Our DFT code, r²SCAN single point with band energies, 6 runs (24 atoms, 24 k-points): from 11 s (bands at 30 k-points) to 48 s (bands at 320 k-points) on 16 vCPUs (AMD EPYC), summing to 3.0 min.", "Our DFT code, r²SCAN single point with band energies (24 atoms, 24 k-points, bands at 2 k-points): 14 s on 4 vCPUs (AMD EPYC).", "BoltzTraP2, band interpolation and Boltzmann transport (24 atoms, 12 bands, 678 irreducible k-points): 16 s on 4 vCPUs (AMD EPYC).", "Together these used 51 vCPU-minutes."]}}